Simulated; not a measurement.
{"formula": "FePt8Cu2", "space_group": "C2/m", "property": "relaxed structure and formation energy", "method": {"name": "r²SCAN", "program": "our DFT code", "known_error": "On magnetic metals in our tests, it missed measured formation enthalpies by 0.08 eV per atom and volumes by 2% on average. Its competing phases and elements may have used any of our builds. Put on one zero, their energies agreed within 0.13 meV per atom in nine of ten, but about one magnetic run in fifty ended in another state."}, "notes": ["A learned potential took the relaxation's first steps, and DFT finished it. No distortion of lower symmetry was looked for, except any that an order of spins or orbitals brings, so the crystal may be unstable against one.", "The values with spin–orbit coupling rest on a further run, with no atom moved and the spins started along c. All the others leave it out. In our tests on six compounds, our DFT code and VASP differed by 0.01 eV per atom on average in the coupling's effect on the formation energy.", "The hull is built from a list of measured and predicted phases of these elements, in the same method. Most of those were relaxed by a learned potential and then loosely by DFT, which in a few left the potential's cell as it was.", "In our tests the cohesive energies of 22 transition metals missed by 0.4 eV per atom on average, and a compound carries its elements' errors in proportion.", "The states at the Fermi level are averaged over about 0.1 eV.", "A label such as Pt1 counts that element's sites, in the structure's order.", "The formation energy is relative to ferromagnetic bcc Fe, fcc Pt and fcc Cu.", "Our list of phases has no other structure of this formula, so none was compared.", "r²SCAN puts the magnetic metals Cr, Fe and Co too low in energy beside many of their compounds, so one that has been made can seem unstable, most of all where that element is among its competing phases. In our tests, the formation energies of CoSb, Co₂P, Zr₂Co, HfCo₂, FeGe, FeSi and Cr₃Si lay about 0.1 to 0.2 eV per atom above measured ones, but those of Pt's alloys with Cr or Fe (CrPt₃, FePt, FePt₃ and Fe₃Pt) lay about as far below.", "r²SCAN can give a metal moments that are too large, or that the real one lacks, and can choose the wrong order."], "structure": {"cell": {"a": 13.874, "b": 3.896, "c": 6.122, "beta": 105.86}, "sites": [["Fe", "2a", 0, 0, 0], ["Pt", "4i", 0.095, 0, 0.4473], ["Pt", "4i", 0.181, 0, 0.9152], ["Pt", "4i", 0.3631, 0, 0.815], ["Pt", "4i", 0.453, 0, 0.2728], ["Cu", "4i", 0.2736, 0, 0.3664]], "relaxed_in": "r²SCAN", "before_relaxation": {"source": "a calculated one from the Alexandria database", "space_group": "C2/m", "cell": {"a": 14.02, "b": 3.92, "c": 6.176, "beta": 105.75}, "sites": [["Fe", "2a", 0, 0, 0], ["Pt", "4i", 0.0948, 0, 0.4483], ["Pt", "4i", 0.1811, 0, 0.9136], ["Pt", "4i", 0.3637, 0, 0.8161], ["Pt", "4i", 0.4534, 0, 0.272], ["Cu", "4i", 0.2734, 0, 0.3663]]}}, "values": {"formation_energy_eV_per_atom": -0.17, "energy_above_hull_meV_per_atom": 35, "cohesive_energy_eV_per_atom": 5.43, "band_gap_eV": 0.0, "states_at_fermi_level_per_eV_per_atom": 0.78, "unenhanced_sommerfeld_coefficient_mJ_per_K2_per_mol_of_atoms": 1.83, "density_g_per_cm3": 18.19, "volume_Å3_per_atom": 14.47, "magnetic_order": "antiferromagnetic", "kind_of_order_is_decided_in_this_method": true, "net_moment_μB_per_formula_unit": 0.0, "formation_energy_with_spin_orbit_eV_per_atom": -0.158, "band_gap_with_spin_orbit_eV": 0.0, "states_at_fermi_level_with_spin_orbit_per_eV_per_atom": 0.78, "dimensions_of_bonding": 3, "is_polar": false, "nearest_neighbours_Å": {"Pt–Cu": 2.66, "Fe–Pt": 2.69, "Pt–Pt": 2.69}, "neighbours": {"Fe": "12 Pt at 2.69 to 2.76 Å [cuboctahedron]", "Pt1": "3 Cu (1 at 2.66 and 2 at 2.70 Å), 8 Pt at 2.69 to 2.88 Å and 1 Fe at 2.69 Å [cuboctahedron]", "Pt2": "1 Fe at 2.70 Å, 3 Cu (1 at 2.71 and 2 at 2.79 Å) and 8 Pt at 2.72 to 2.79 Å [cuboctahedron]", "Pt3": "7 Pt at 2.69 to 2.76 Å, 3 Cu (1 at 2.69 and 2 at 2.73 Å) and 2 Fe at 2.74 Å [cuboctahedron]", "Pt4": "1 Cu at 2.70 Å, 9 Pt at 2.72 to 2.79 Å and 2 Fe at 2.76 Å [cuboctahedron]", "Cu": "10 Pt at 2.66 to 2.79 Å and 2 Cu at 2.74 Å [cuboctahedron]"}, "shortest_distances_of_other_pairs_Å": {"Fe–Cu": 3.85, "Fe–Fe": 3.9}, "lowest_mixture_of_other_formulas": [{"formula": "FePt6Cu", "space_group": "P4/mmm", "share_of_atoms": 0.727, "formation_energy_eV_per_atom": -0.224, "structure_is_from": "Alexandria"}, {"formula": "Pt3Cu", "space_group": "Cmmm", "share_of_atoms": 0.182, "formation_energy_eV_per_atom": -0.141, "structure_is_from": "Alexandria"}, {"formula": "PtCu", "space_group": "R-3m", "share_of_atoms": 0.091, "formation_energy_eV_per_atom": -0.184, "structure_is_from": "the Materials Project"}], "energy_above_that_mixture_meV_per_atom": 35}, "run_times": {"relaxation_and_ground_state": ["The learned potential PET-OMat, first guess at the structure, which DFT may not use (11 atoms): 10 s on 4 vCPUs (AMD EPYC).", "Our DFT code, r²SCAN single point, 2 runs (11 atoms): 12 s (225 k-points, light settings) and 24 s (72 k-points, spin-polarised) on 4 vCPUs.", "Our DFT code, r²SCAN single point, 15 runs (spin-polarised): from 11 s (11 atoms, 240 k-points, light settings) to 94 s (44 atoms, 72 k-points, light settings) on 16 vCPUs (AMD EPYC), summing to 7.6 min.", "Our DFT code, r²SCAN relaxation (11 atoms, 240 k-points, spin-polarised, 5 steps): 26 s on 16 vCPUs (AMD EPYC).", "Our DFT code, r²SCAN single point with band energies (22 atoms, 320 k-points, bands at 236 k-points, spin-polarised): 2.9 min on 16 vCPUs (AMD EPYC).", "Our DFT code, r²SCAN single point with density of states (22 atoms, 80 k-points, 640-point k-mesh for the density of states, spin-polarised): 54 s on 16 vCPUs (AMD EPYC).", "Our DFT code, r²SCAN+SOC single point with density of states (22 atoms, 80 k-points, 640-point k-mesh for the density of states): 5.0 min on 16 vCPUs (AMD EPYC).", "Together these used 4.5 vCPU-hours."]}}